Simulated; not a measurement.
{"series": "CH3OH* + Cl* → CH3O* + HCl* on Rh(111)", "what_changes": "the layer that covers the face", "about": "These values are gathered from the members' own records, and the series may have further members that aren't given here. A pair of members is compared in the methods that have both. The methods disagree on it if two put it in opposite orders, each by more than any stated margin, and it's otherwise too close to tell if one is within that margin. Signs are counted likewise. A percentage is null where the mean size is within the margin. Agreement between methods doesn't show that they're right.", "quantities": [{"quantity": "the top above the reactants, in eV", "methods_and_checks": ["Plane-wave PAW DFT. rev-vdW-DF2 made the structures and vibrations, from starts that learned potentials proposed, and r²SCAN+rVV10, optB88-vdW and RPBE are single points on those structures. optB88-vdW is close kin to rev-vdW-DF2, so their agreement shows little. RPBE has no dispersion, so it binds large fragments too weakly, to the slab and to each other. A star marks what is adsorbed. Energies are electronic, with no zero-point energy unless they say so. PET-MAD ran with D3 dispersion. A covered cell keeps its whole layer, and no barrier to getting through that is counted. Against 15 barriers of small molecules on Ru, Rh, Ir and NiAl, derived from measurements (three are those of functionals that match molecular beams, one of them RPBE), the mean absolute error was 0.41 eV (46% of the mean size) in rev-vdW-DF2, 0.50 (55%) in r²SCAN+rVV10, 0.35 (39%) in optB88-vdW and 0.16 (18%) in RPBE. On average rev-vdW-DF2 put the 7 from the gas 0.56 eV (77%) too low, the 5 splittings on the surface 0.29 eV (31%) too low and the 3 recombinations 0.28 eV (22%) too high. In rev-vdW-DF2, 29 differences between them of over 0.2 eV (0.87 on average) were 58% off, and 86% had the right sign. So rev-vdW-DF2 missed our pass mark (0.2 eV and 25%, with differences under 50% off and 85% right in sign). RPBE met it. Trends between faces are barely tested. No measured case had a halogen, a precursor or a large ligand, or was on Mo or a silicide. That check is of clean faces. Among spectators only two values were checked, water's binding among O on Ru and CO's barrier to burning among O on Rh (with 0.44 of a layer, against the measured 0.5), and the mean absolute error was 0.18 eV (20% of the mean size) in rev-vdW-DF2, 0.33 (37%) in r²SCAN+rVV10, 0.18 (21%) in optB88-vdW and 0.27 (30%) in RPBE. These are too few for a pass."], "members": [{"member": "none", "note": "On the lowest proposed path DFT couldn't converge this step's saddle, so the barrier is only an estimate, which may be too high or too low.", "rev-vdW-DF2": 1.53, "r²SCAN+rVV10": 1.64, "optB88-vdW": 1.47, "RPBE": 1.51}, {"member": "Cl*, 6 in the cell, or 6.0 a nm²", "rev-vdW-DF2": 1.63, "r²SCAN+rVV10": 1.85, "optB88-vdW": 1.58, "RPBE": 1.48}], "agreement": {"margin": 0.05, "all methods but RPBE": {"on_each_member's_sign": {"agree": 2, "disagree": 0}, "on_each_pair's_order": {"agree": 1, "disagree": 0}}, "all methods": {"on_each_member's_sign": {"agree": 2, "disagree": 0}, "on_each_pair's_order": {"agree": 0, "disagree": 0, "too_close_to_tell": 1}}, "r²SCAN+rVV10 against rev-vdW-DF2": {"on_each_member's_sign": {"agree": 2, "disagree": 0}, "on_each_pair's_order": {"agree": 1, "disagree": 0}, "mean_difference": 0.165, "mean_absolute_difference_as_percent_of_the_mean_size": 10.4, "mean_absolute_difference_in_changes_between_members_as_percent_of_their_mean_size": 110.0}, "optB88-vdW against rev-vdW-DF2": {"on_each_member's_sign": {"agree": 2, "disagree": 0}, "on_each_pair's_order": {"agree": 1, "disagree": 0}, "mean_difference": -0.055, "mean_absolute_difference_as_percent_of_the_mean_size": 3.5, "mean_absolute_difference_in_changes_between_members_as_percent_of_their_mean_size": 10.0}, "RPBE against rev-vdW-DF2": {"on_each_member's_sign": {"agree": 2, "disagree": 0}, "on_each_pair's_order": {"agree": 0, "disagree": 0, "too_close_to_tell": 1}, "mean_difference": -0.085, "mean_absolute_difference_as_percent_of_the_mean_size": 5.4, "mean_absolute_difference_in_changes_between_members_as_percent_of_their_mean_size": 130.0}}}]}